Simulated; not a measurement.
{"formula": "NbVO4", "space_group": "P2_1/c", "property": "Bader charges", "method": {"name": "r²SCAN+U (U = 1 eV on V), with Bader's analysis of the density", "program": "our DFT code", "known_error": "In our tests on over 100 crystals, our DFT code's and VASP's mean charges of an element differed by 0.01 e in the median, and by about 0.3 e at most, in perchlorates, where our DFT code's match a calculation with all the electrons."}, "notes": ["A Bader charge is not an oxidation state: in a salt it's usually smaller, and in an alloy it also counts how the atoms share the space.", "Our own script averages the atoms' charges, and gives any maximum of the density on a bond between two like atoms of a non-metal or metalloid to those atoms.", "The remaining notes are on the crystal's structure and ground state.", "In our tests on oxides, the gap in r²SCAN with a U missed measured ones by 0.5 eV on average, and was about as often too wide as too narrow.", "r²SCAN+U can choose the wrong magnetic order, or give one to a crystal that really has none."], "caution": "The crystal's structure or ground state is in some doubt; see the notes after the results.", "values": {"mean_charges_e": {"Nb": 2.91, "V": 2.0, "O": -1.23}, "mean_basin_volumes_Å3": {"Nb": 8.8, "V": 8.0, "O": 12.5}}, "structure": {"cell": {"a": 5.602, "b": 4.691, "c": 5.581, "beta": 114.42}, "sites": [["Nb", "2a", 0, 0, 0], ["V", "2d", 0.5, 0, 0.5], ["O", "4e", 0.1454, 0.203, 0.3412], ["O", "4e", 0.342, 0.6974, 0.6444]], "relaxed_in": "r²SCAN+U (U = 1 eV on V)", "starting_structure": "a calculated one from the Alexandria database"}, "ground_state": {"method": "r²SCAN+U", "program": "our DFT code", "energy_above_hull_meV_per_atom": 15, "magnetic_order": "antiferromagnetic"}, "notes_on_the_results": {"notes": ["The remaining notes are on the crystal's structure and ground state.", "The crystal lies 15 meV per atom above another structure of this formula, one from OQMD in space group C2/m."]}, "run_times": {"this_property": ["Our DFT code, r²SCAN+U single point with Bader charges (24 atoms, 144 k-points, spin-polarised): 44 s on 16 vCPUs (AMD EPYC)."]}}